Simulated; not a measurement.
{"formula": "Sr2Mg4Pt3", "space_group": "P-62m", "property": "relaxed structure and formation energy", "method": {"name": "r²SCAN", "program": "our DFT code", "known_error": "On alloys and other crystals with few anions or none in our tests, it missed measured formation enthalpies by 0.05 eV per atom and volumes by 1.5% on average. Its competing phases and elements may have used any of our builds. Put on one zero, their energies agreed within 0.13 meV per atom in nine of ten, but about one magnetic run in fifty ended in another state."}, "notes": ["A learned potential took the relaxation's first steps, and DFT finished it. No distortion of lower symmetry was looked for, except any that an order of spins or orbitals brings, so the crystal may be unstable against one.", "The values with spin–orbit coupling rest on a further run, with no atom moved. All the others leave it out. In our tests on six compounds, our DFT code and VASP differed by 0.01 eV per atom on average in the coupling's effect on the formation energy.", "The hull is built from a list of measured and predicted phases of these elements, in the same method. Most of those were relaxed by a learned potential and then loosely by DFT, which in a few left the potential's cell as it was.", "In our tests the cohesive energies of 22 transition metals missed by 0.4 eV per atom on average, and a compound carries its elements' errors in proportion.", "The states at the Fermi level are averaged over about 0.1 eV.", "A label such as Sr1 counts that element's sites, in the structure's order.", "The formation energy is relative to fcc Sr (ferromagnetic in r²SCAN, unlike the real metal; the moments lower that metal by about 8 meV per Sr atom), hcp Mg and fcc Pt.", "Our list of phases has no other structure of this formula, so none was compared."], "values": {"formation_energy_eV_per_atom": -0.775, "energy_above_hull_meV_per_atom": 5, "cohesive_energy_eV_per_atom": 3.83, "band_gap_eV": 0.0, "states_at_fermi_level_per_eV_per_atom": 0.32, "unenhanced_sommerfeld_coefficient_mJ_per_K2_per_mol_of_atoms": 0.74, "density_g_per_cm3": 7.04, "volume_Å3_per_atom": 22.49, "magnetic_order": "none", "formation_energy_with_spin_orbit_eV_per_atom": -0.74, "band_gap_with_spin_orbit_eV": 0.0, "states_at_fermi_level_with_spin_orbit_per_eV_per_atom": 0.34, "dimensions_of_bonding": 3, "is_polar": false, "nearest_neighbours_Å": {"Mg–Pt": 2.62, "Sr–Pt": 2.94}, "neighbours": {"Sr1": "6 Pt at 3.36 Å and 9 Mg (6 at 3.67 and 3 at 3.74 Å)", "Sr2": "5 Pt (1 at 2.94 and 4 at 3.15 Å) and 8 Mg (4 at 3.32 and 4 at 3.40 Å)", "Sr3": "6 Pt (2 at 3.28 and 4 at 3.43 Å) and 10 Mg at 3.45 to 3.67 Å", "Mg1": "3 Pt at 2.63 Å and 6 Sr at 3.45 Å", "Mg2": "4 Pt (2 at 2.62 and 2 at 2.78 Å), 4 Mg at 3.13 Å and 4 Sr (2 at 3.32 and 2 at 3.60 Å) [distorted cuboctahedron]", "Mg3": "4 Pt (1 at 2.71, 1 at 2.73 and 2 at 2.75 Å), 4 Mg (2 at 3.05 and 2 at 3.13 Å) and 4 Sr (1 at 3.32, 2 at 3.56 and 1 at 3.74 Å) [distorted cuboctahedron]", "Mg4": "4 Pt (1 at 2.68, 2 at 2.83 and 1 at 2.89 Å), 3 Mg (2 at 3.05 and 1 at 3.18 Å) and 5 Sr (2 at 3.40 and 3 at 3.67 Å) [distorted cuboctahedron]", "Pt1": "5 Mg (2 at 2.62, 1 at 2.63 and 2 at 2.73 Å) and 4 Sr at 3.43 Å", "Pt2": "6 Mg (2 at 2.71 and 4 at 2.83 Å) and 3 Sr (1 at 2.94 and 2 at 3.28 Å)", "Pt3": "5 Mg at 2.68 to 2.89 Å and 4 Sr (2 at 3.15 and 2 at 3.36 Å)"}, "lowest_mixture_of_other_formulas": [{"formula": "SrMgPt", "space_group": "P4/nmm", "share_of_atoms": 0.533, "formation_energy_eV_per_atom": -0.798, "structure_is_from": "OQMD"}, {"formula": "Sr2Mg12Pt7", "space_group": "P-6", "share_of_atoms": 0.467, "formation_energy_eV_per_atom": -0.76, "structure_is_from": "Alexandria"}], "energy_above_that_mixture_meV_per_atom": 5}, "structure": {"cell": {"a": 14.67, "c": 4.344}, "sites": [["Sr", "2c", "1/3", "2/3", 0], ["Sr", "3f", 0.4495, 0, 0], ["Sr", "3g", 0.8172, 0, 0.5], ["Mg", "1a", 0, 0, 0], ["Mg", "3g", 0.2786, 0, 0.5], ["Mg", "6j", 0.1777, 0.3726, 0], ["Mg", "6k", 0.1253, 0.6541, 0.5], ["Pt", "3f", 0.1791, 0, 0], ["Pt", "3f", 0.6501, 0, 0], ["Pt", "6k", 0.1691, 0.4829, 0.5]], "relaxed_in": "r²SCAN", "before_relaxation": {"source": "a guess, made by putting other elements into another crystal's structure, and relaxing or resizing it with learned potentials", "space_group": "P-62m", "cell": {"a": 14.682, "c": 4.359}, "sites": [["Sr", "2c", "1/3", "2/3", 0], ["Sr", "3f", 0.4505, 0, 0], ["Sr", "3g", 0.8172, 0, 0.5], ["Mg", "1a", 0, 0, 0], ["Mg", "3g", 0.2784, 0, 0.5], ["Mg", "6j", 0.1775, 0.3729, 0], ["Mg", "6k", 0.1254, 0.6552, 0.5], ["Pt", "3f", 0.1794, 0, 0], ["Pt", "3f", 0.6499, 0, 0], ["Pt", "6k", 0.1688, 0.4821, 0.5]]}}, "notes_on_the_results": {"notes": ["The relaxed crystal is itself among the listed phases, one built by analogy with a form of Sr₂Pt₃In₄.", "No lower state came from starting with parallel spins."]}, "run_times": {"relaxation_and_ground_state": ["The learned potential PET-MAD, first guess at the structure, which DFT may not use (36 atoms): 13 s on 4 vCPUs (AMD EPYC).", "Our DFT code, r²SCAN single point, 5 runs (36 atoms): from 27 s (72 k-points, light settings) to 69 s (72 k-points, spin-polarised, light settings) on 16 vCPUs (Intel Xeon), summing to 4.6 min.", "Our DFT code, r²SCAN relaxation (36 atoms, 81 k-points, 4 steps): 59 s on 16 vCPUs (Intel Xeon).", "Our DFT code, r²SCAN single point with band energies (36 atoms, 81 k-points, bands at 64 k-points): 3.4 min on 16 vCPUs (Intel Xeon).", "Our DFT code, r²SCAN single point with density of states (36 atoms, 28 k-points, 224-point k-mesh for the density of states): 50 s on 16 vCPUs (Intel Xeon).", "Our DFT code, r²SCAN+SOC single point with density of states (36 atoms, 28 k-points, 224-point k-mesh for the density of states): 4.0 min on 16 vCPUs (Intel Xeon).", "Together these used 3.7 vCPU-hours."]}}